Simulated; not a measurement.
{"formula": "CrIrO4", "space_group": "Cmmm", "property": "magnetocrystalline anisotropy and orbital moments", "method": {"name": "r²SCAN with spin–orbit coupling, by second variation with a local stand-in for r²SCAN's exchange–correlation kernel in the spins' response", "program": "dft", "known_error": "On 20 ferromagnetic metals in our tests, given their measured structures and orders, it had the measured easy direction for 15 and the anisotropy constant within a factor of two for 10, but another order can reverse its sign."}, "notes": ["These values belong to the calculated collinear order, which may well not be the real one, and another order would have others.", "The finest k-mesh has 5,488 points, with 47 empty bands and a smearing of 0.1 eV.", "An element's sites are numbered as they come in the structure.", "The remaining notes are on the crystal's structure and ground state.", "The magnetic orders were compared without spin–orbit coupling, which is strong on Ir, and can change which is lowest.", "r²SCAN+U can choose the wrong magnetic order, or give one to a crystal that really has none."], "caution": "The crystal's structure or ground state is in some doubt; see the notes after the results.", "structure": {"cell": {"a": 6.291, "b": 6.351, "c": 3.068}, "sites": [["Cr", "2a", 0, 0, 0], ["Ir", "2c", 0.5, 0, 0.5], ["O", "4h", 0.1936, 0, 0.5], ["O", "4i", 0, 0.3057, 0]], "relaxed_in": "r²SCAN+U (U = 1 eV on Cr)", "starting_structure": "a calculated one from the Materials Project"}, "values": {"anisotropy_constant_MJ_per_m3": null}, "ground_state": {"method": "r²SCAN+U", "program": "dft", "energy_above_hull_meV_per_atom": 0, "magnetic_order": "ferrimagnetic", "kind_of_order_is_decided_in_this_method": false}, "notes_on_the_results": {"notes": ["None of the figures below is given as a value, since it is an oxide or a halide that comes out as a metal, which is often false and then spoils the anisotropy.", "Spin–orbit coupling is added to the collinear state by second variation. In r²SCAN the spin moments within atomic spheres are Cr 2.09, Ir −0.41, O1 −0.12, O2 −0.10 μB. This calculation leaves out the U, so its moments and gap differ from the ground state's. The net spin moment gives μ₀M = 0.28 T. The magnetic atoms are taken to be those of Cr.", "The easiest direction comes out as b. Spins along c cost 1.21 meV per magnetic atom more, and along a, the hardest, 26.75. The barrier between the first two is K = 3.16 MJ/m³, to within about 0.15 from the k-points and their smearing.", "Orbital moments within atomic spheres, in second variation, with the spins along b and then along c, and positive where parallel to the atom's spin: Cr −0.027 and −0.042; Ir 0.027 and 0.029; O1 0.004 and 0.014; O2 0.020 and 0.010 μB.", "The remaining notes are on the crystal's structure and ground state.", "The magnetic order is undecided, since the lowest states are too close to rank with confidence.", "The crystal comes out as a metal with its U, which suits insulators: a U favours moments, and an order of charges or orbitals that would open a gap can be missed."]}, "run_times": {"this_property": ["r²SCAN single point with force-theorem magnetic anisotropy (6 atoms, 686 k-points, spin-polarised): 47 s on 4 vCPUs (AMD EPYC).", "r²SCAN single point with force-theorem magnetic anisotropy (6 atoms, 686 k-points, 5,488-point k-mesh for the non-self-consistent bands, spin-polarised): 52 s on 16 vCPUs (AMD EPYC).", "pymatgen, Ewald sums of magnetic dipoles: 1 s on 4 vCPUs (Intel Xeon).", "Together these used 17 vCPU-minutes."]}}